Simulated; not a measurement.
{"property": "energy of a planar fault", "host": "RuAl", "host_structure": "B2", "fault": "antiphase boundary on (1 1 0), with a shift of 1/2[1 -1 1]", "series": ["The antiphase boundary on (1 1 0), with a shift of 1/2[1 -1 1] in B2 crystals", "Planar faults in B2 RuAl"], "definition": "The energy is the excess over the perfect crystal, for each unit of the fault's area. As it relaxed, its two sides moved 0.6 Å sideways from the ideal structure's.", "method": "r²SCAN, with plane waves and PAW, in a periodic cell of 22 atoms with no vacuum, and one fault in its 23 Å. The learned potential PET-MAD relaxed 4 shaken starts, and 4 in cells doubled in the plane. r²SCAN relaxed the ideal structure, the potential's lowest and a shake of the best, with the atoms and the cell's third vector free. No atom was added or removed. The plane waves faded out smoothly about a cutoff of 450 eV, with Gaussian smearing of 0.2 eV, and energies are taken to zero width. It was relaxed on 14×10×2 (generalised) k-points, and its energy is on 27×19×4 (generalised). The DFT code's search for lower electronic states ran on each final structure, and included magnetic ones. PBEsol, RPBE and LDA repeated it as single points on r²SCAN's structures, at 360, 360 and 360 eV. The structures were scaled by 0.998 for PBEsol, 1.013 for RPBE and 0.990 for LDA, which brings the pure host to that functional's own volume. There is no spin–orbit coupling, and no vibration or temperature. Neighbours are listed out to 3.15 Å, or to 1.22 times the nearest one's distance if that is more.", "known_errors": "This method missed its check against measurements. On 15 faults in eight ordered metals the median error was 41% (57 mJ/m²), 13 were too high, seven of them twofold or more, and only 52 of 75 pairs were in the right order. Cells half as long again moved 14 faults' energies by 1.2 mJ/m² (0.5%) on average, and at most by 9 (2.5%). A search with about three times the starts changed none of 19 boundaries drawn at random. A metal's expansion is an estimate, corrected by the finer mesh's stress and a guessed stiffness, and can differ by 0.05 Å from its relaxed structure's.", "fault_energy_mJ_per_m2": {"r2SCAN": 610, "PBEsol": 592, "RPBE": 557, "LDA": 619}, "agreement": "The methods agree on the sign. They span 62, or 10% of their mean size.", "at_the_fault_r2SCAN": {"energy_for_each_cell_of_the_plane_meV": 479.5, "area_of_that_cell_ang2": 12.59, "on_the_coarser_mesh_mJ_per_m2": 600, "expansion_along_the_normal_ang": 0.17, "nearest_inequivalent_atoms": [{"element": "Ru", "height_ang": -5.28, "neighbours_ang": "2 Al at 2.574, 4 Al at 2.580, 2 Al at 2.585, 3 Ru at 2.982, 2 Ru at 2.986, 1 Ru at 2.998"}, {"element": "Al", "height_ang": -5.28, "neighbours_ang": "4 Ru at 2.583, 4 Ru at 2.588, 1 Al at 2.965, 2 Al at 2.979, 3 Al at 2.984"}, {"element": "Al", "height_ang": -3.19, "neighbours_ang": "2 Ru at 2.574, 4 Ru at 2.583, 2 Ru at 2.670, 1 Al at 2.922, 1 Al at 2.965, 2 Al at 2.976, 2 Al at 2.983"}, {"element": "Ru", "height_ang": -3.16, "neighbours_ang": "2 Al at 2.525, 4 Al at 2.583, 2 Al at 2.588, 3 Ru at 2.983, 1 Ru at 2.998, 1 Ru at 3.026, 1 Ru at 3.058"}, {"element": "Al", "height_ang": -1.13, "neighbours_ang": "2 Ru at 2.525, 2 Ru at 2.578, 2 Ru at 2.598, 1 Ru at 2.761, 2 Al at 2.876, 1 Al at 2.922, 1 Al at 2.974, 2 Al at 2.983"}, {"element": "Ru", "height_ang": -0.97, "neighbours_ang": "2 Al at 2.578, 2 Al at 2.598, 2 Ru at 2.627, 2 Al at 2.670, 1 Al at 2.761, 2 Ru at 2.983, 1 Ru at 3.026, 1 Ru at 3.058"}, {"element": "Ru", "height_ang": 1.13, "neighbours_ang": "2 Al at 2.578, 2 Al at 2.598, 2 Ru at 2.627, 2 Al at 2.670, 1 Al at 2.761, 2 Ru at 2.983, 1 Ru at 3.026, 1 Ru at 3.058"}, {"element": "Al", "height_ang": 1.28, "neighbours_ang": "2 Ru at 2.525, 2 Ru at 2.578, 2 Ru at 2.598, 1 Ru at 2.761, 2 Al at 2.876, 1 Al at 2.922, 1 Al at 2.974, 2 Al at 2.983"}, {"element": "Ru", "height_ang": 3.32, "neighbours_ang": "2 Al at 2.525, 4 Al at 2.583, 2 Al at 2.588, 3 Ru at 2.983, 1 Ru at 2.998, 1 Ru at 3.026, 1 Ru at 3.058"}, {"element": "Al", "height_ang": 3.34, "neighbours_ang": "2 Ru at 2.574, 4 Ru at 2.583, 2 Ru at 2.670, 1 Al at 2.922, 1 Al at 2.965, 2 Al at 2.976, 2 Al at 2.983"}]}, "starts_on_the_coarser_mesh_r2SCAN": [{"start": "the ideal structure", "atoms": 22, "energy_mJ_per_m2": 657, "sideways_move_from_the_ideal_ang": 0.0}, {"start": "the potential's lowest", "atoms": 22, "energy_mJ_per_m2": 600, "sideways_move_from_the_ideal_ang": 0.56, "ended": "as the one given"}, {"start": "a shake of the best", "atoms": 22, "energy_mJ_per_m2": 609, "sideways_move_from_the_ideal_ang": 0.56}], "perfect_crystal_r2SCAN": {"space_group": "Pm-3m (221)", "unstrained_cell_to_which_the_indices_refer": {"a_ang": 2.983, "b_ang": 2.983, "c_ang": 2.983, "alpha": 90.0, "beta": 90.0, "gamma": 90.0}, "bulk_modulus_at_fixed_shape_and_sites_GPa": 220, "atoms": [{"element": "Ru", "neighbours_ang": "8 Al at 2.584, 6 Ru at 2.983", "bader_charge_e": -2.12}, {"element": "Al", "neighbours_ang": "8 Ru at 2.584, 6 Al at 2.983", "bader_charge_e": 2.12}]}, "structure_r2SCAN": {"space_group": "C2/m (12)", "cell_ang": [[2.983, 0.0, 0.0], [0.0, 4.219, 0.0], [-1.492, 0.559, 23.374]], "atoms_ang": ["Ru 0.007 1.814 0.948", "Al 1.499 -0.295 0.946", "Ru 0.007 -0.295 3.054", "Al 1.499 1.815 3.059", "Ru 0.007 1.820 5.163", "Al 1.499 -0.291 5.168", "Ru 0.007 -0.299 7.284", "Al 1.499 1.809 7.261", "Ru 0.007 1.833 9.476", "Al 1.499 -0.264 9.321", "Ru 1.499 2.358 11.574", "Al 0.007 0.236 11.729", "Ru 1.499 0.271 13.766", "Al 0.007 2.382 13.789", "Ru 1.499 2.370 15.886", "Al 0.007 0.263 15.882", "Ru 1.499 0.266 17.996", "Al 0.007 2.375 17.990", "Ru 1.499 2.377 20.102", "Al 0.007 0.267 20.104", "Ru 1.499 0.265 22.212", "Al 0.007 2.375 22.212"]}, "run_times": ["r²SCAN relaxation of the perfect crystal, in the DFT code (2 atoms): 15 s on 8 vCPUs (AMD EPYC).", "a search of a boundary's structures on the learned potential PET-MAD (22 atoms): 35 s on 16 vCPUs (Intel Xeon).", "r²SCAN relaxation of a fault, with single points of it and of the perfect crystal, in the DFT code (22 atoms): 581 s on 16 vCPUs (AMD EPYC).", "PBEsol search for the perfect crystal's volume, in the DFT code (2 atoms): 6 s on 8 vCPUs (AMD EPYC).", "PBEsol single points on r²SCAN's structures, in the DFT code (22 atoms): 127 s on 16 vCPUs (AMD EPYC).", "RPBE search for the perfect crystal's volume, in the DFT code (2 atoms): 9 s on 8 vCPUs (AMD EPYC).", "RPBE single points on r²SCAN's structures, in the DFT code (22 atoms): 140 s on 16 vCPUs (AMD EPYC).", "LDA search for the perfect crystal's volume, in the DFT code (2 atoms): 6 s on 8 vCPUs (AMD EPYC).", "LDA single points on r²SCAN's structures, in the DFT code (22 atoms): 121 s on 16 vCPUs (AMD EPYC)."]}